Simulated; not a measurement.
{"formula": "HgIn4As4Se", "space_group": "R3m", "property": "Seebeck coefficient against doping and temperature", "of": {"carriers": "electrons"}, "method": {"name": "Boltzmann equation at a constant relaxation time, on r²SCAN's bands with spin–orbit coupling and without rVV10", "program": "The DFT code and BoltzTraP2 26.3.1", "known_error": "In our tests on six undoped semimetals at 300 K, it had the wrong sign in four, and missed the measured coefficients by 9 to 177 μV/K. In later tests with the DFT code on ScAs and WSi₂, whose bands overlap by over 1 eV, it had the right signs, and missed their small coefficients by up to 7 μV/K. In our tests on 18 doped crystals with gaps under 1 eV in r²SCAN, it missed 76 measured coefficients by 24 μV/K in the median, and nine in ten by under 100. Our checks add no k-points between the lines that a note describes, so a value can occasionally be off by several times what they show, above all where many bands cross near an edge, as in a supercell."}, "notes": ["The undoped values hang on the gap, and the coefficient above all on the assumption that electrons and holes have the same relaxation time.", "Each mass is that of one parabolic band with as many electrons and the same conductivity or Seebeck coefficient. Those are of the electrons alone, and count the undoped crystal's own among them.", "The values without an axis are for grains of all orientations side by side.", "While one sign of carrier conducts, the coefficient depends on how the relaxation time changes with energy, and not on its length. The second set of values has scattering in proportion to the density of states, which in doped crystals missed measurements by more, nearly always falling short, and sometimes had the wrong sign.", "Doping only moves the Fermi level in the static crystal's bands, which is crude at 10²¹ per cm³. Phonon drag and polarons are left out, and whether the crystal can be so doped or so heated isn't calculated."], "caution": "Some of these results are doubtful; see the notes after them.", "values": {"net_doping_per_cm3": [1e+18, 1e+19, 1e+20, 1e+21], "seebeck_coefficient_microvolt_per_K": {"300 K": [-78, -34, null, null], "600 K": [-86, -68, null, null], "900 K": [-79, -90, null, null]}, "seebeck_coefficient_with_scattering_by_density_of_states_microvolt_per_K": {"300 K": [null, 1, null, null], "600 K": [-34, -3, null, null], "900 K": [-32, -11, null, null]}, "seebeck_coefficient_by_axis_microvolt_per_K": {"a": {"300 K": [null, -33, null, null], "600 K": [-76, -66, null, null], "900 K": [-68, -86, null, null]}, "c": {"300 K": [-91, -37, null, null], "600 K": [-109, -73, null, null], "900 K": [-106, -100, null, null]}}, "conductivity_over_relaxation_time_1e18_per_ohm_m_s": {"300 K": [0.72, 3.5, null, null], "600 K": [1.2, 3.4, null, null], "900 K": [2.1, 3.4, null, null]}, "conductivity_over_relaxation_time_by_axis_1e18_per_ohm_m_s": {"a": {"300 K": [0.78, 3.6, null, null], "600 K": [1.3, 3.4, null, null], "900 K": [2.3, 3.5, null, null]}, "c": {"300 K": [0.6, 3.3, null, null], "600 K": [1.1, 3.2, null, null], "900 K": [1.9, 3.3, null, null]}}, "undoped_seebeck_coefficient_microvolt_per_K": {"300 K": null, "600 K": -77, "900 K": -74}, "undoped_seebeck_coefficient_with_scattering_by_density_of_states_microvolt_per_K": {"300 K": null, "600 K": -41, "900 K": -35}, "undoped_seebeck_coefficient_by_axis_microvolt_per_K": {"a": {"300 K": null, "600 K": -64, "900 K": -62}, "c": {"300 K": -111, "600 K": -109, "900 K": -104}}, "undoped_conductivity_over_relaxation_time_1e18_per_ohm_m_s": {"300 K": 0.38, "600 K": 1.1, "900 K": 2.1}, "undoped_conductivity_over_relaxation_time_by_axis_1e18_per_ohm_m_s": {"a": {"300 K": null, "600 K": 1.2, "900 K": 2.2}, "c": {"300 K": 0.28, "600 K": 0.92, "900 K": 1.8}}, "undoped_carriers_of_each_sign_per_cm3": {"300 K": 4.3e+17, "600 K": 1.9e+18, "900 K": 5e+18}, "fermi_level_above_the_conduction_band_bottom_eV": {"300 K": [0.12, 0.34, null, null], "600 K": [0.15, 0.33, null, null], "900 K": [0.21, 0.31, null, null]}, "conductivity_mass_in_electron_masses": {"300 K": [0.042, 0.081, null, null], "600 K": [0.057, 0.084, null, null], "900 K": [0.077, 0.093, null, null]}, "seebeck_mass_in_electron_masses": {"300 K": [0.03, 0.053, null, null], "600 K": [0.039, 0.055, null, null], "900 K": [0.05, 0.06, null, null]}, "highest_power_factor_over_relaxation_time_1e10_W_per_m_K2_s": {"300 K": null, "600 K": 1.6, "900 K": 3.3}, "doping_at_that_power_factor_per_cm3": {"300 K": null, "600 K": 1e+19, "900 K": 3e+19}, "seebeck_coefficient_at_that_power_factor_microvolt_per_K": {"300 K": null, "600 K": -64, "900 K": -70}, "gap_of_these_bands_eV": 0.0}, "structure": {"cell": {"a": 4.304, "c": 52.931}, "sites": [["Hg", "3a", 0, 0, 0], ["In", "3a", 0, 0, 0.1972], ["In", "3a", 0, 0, 0.3978], ["In", "3a", 0, 0, 0.5965], ["In", "3a", 0, 0, 0.7975], ["As", "3a", 0, 0, 0.0483], ["As", "3a", 0, 0, 0.2471], ["As", "3a", 0, 0, 0.4477], ["As", "3a", 0, 0, 0.8474], ["Se", "3a", 0, 0, 0.6458]], "relaxed_in": "r²SCAN+rVV10", "starting_structure": "a calculated one, made by putting other elements into a structure from the Materials Project or the Crystallography Open Database and relaxing it with the learned potential PET-OMat"}, "ground_state": {"method": "r²SCAN+rVV10", "program": "dft", "energy_above_hull_meV_per_atom": 10, "magnetic_order": "none"}, "notes_on_the_results": {"notes": ["The undoped crystal's own electrons and holes change the coefficient by 10 μV/K or more up to 10¹⁸ per cm³ at 600 K and up to 10¹⁹ at 900 K, and the second set's often at heavier doping and lower temperature too. Those values hang on the gap, and on giving electrons and holes the same relaxation time. r²SCAN can close a real gap.", "The bands have next to no gap or overlap, against a gap or overlap of under 0.05 eV without spin–orbit coupling. A narrow gap or an overlap can change much with the method, and these results with it.", "The sums count the calculated bands' states within 1.2 eV of the band edges, with BoltzTraP2's limit on the Fermi function's argument (fd._FD_XMAX) set to 60. For the second set, our script finds the mean squared velocity at each energy in bins of 0.005 meV, on up to eight randomly shifted k-meshes.", "BoltzTraP2 interpolated the bands from 620 k-points that symmetry leaves distinct, and misses further points near the edges by about 3 meV. The crystal's lattice planes lie up to 17.6 Å apart, so each k-point near a band edge was put on a line of 16 across the zone, at right angles to those planes. As a check, the sums were repeated with lines of half as many, and with a Fourier series that is smoother from one line to the next, and on a coarser mesh of the interpolated bands, each time with other random shifts. That changes the given tables of Seebeck coefficients and conductivities by 5% or less, with a coefficient's size taken as at least 86 μV/K and at most 500. Any that it changes by over 5%, or doesn't give, is null, as is an axis's coefficient wherever its conductivity is. So is any mass or power factor that rests on one, or itself changes by over 10%, or whose best doping isn't settled.", "If the real crystal has a gap, even HSE06 may leave it too narrow or closed, since the structure was relaxed without one, which can move the bonds that set it.", "A Seebeck coefficient is also null where the Fermi level would lie over 0.5 eV beyond the gap, which wasn't calculated.", "The highest power factor is sought among the dopings of 10¹⁷ to 10²¹ per cm³ that give the coefficient the carriers' own sign, and leave the Fermi level within 0.5 eV of the gap. At 600 and 900 K its coefficient is under 100 μV/K in size, so the carriers' own conduction of heat would leave a poor thermoelectric.", "The remaining notes are on the crystal's structure and ground state.", "The ground state's bands, in r²SCAN+rVV10, touch or overlap only slightly, and that functional can close a real gap."]}, "run_times": {"this_property": ["r²SCAN single point, 2 runs (10 atoms): 14 s (49 k-points) and 35 s (361 k-points) on 4 vCPUs (AMD EPYC).", "r²SCAN single point with band energies, 2 runs (10 atoms, 196 k-points): 16 s (bands at 88 k-points) and 42 s (bands at 280 k-points) on 16 vCPUs (AMD EPYC).", "r²SCAN single point with band energies (10 atoms, 196 k-points, bands at 3 k-points): 23 s on 4 vCPUs (AMD EPYC).", "r²SCAN+SOC single point with band energies, 7 runs (10 atoms, 200 k-points): from 27 s (bands at 3 k-points) to 4.0 min (bands at 177 k-points) on 16 vCPUs, summing to 14 min.", "BoltzTraP2, band interpolation and Boltzmann transport, 4 runs (10 atoms, 26 bands): from 62 s to 1.8 min (both of those: 620 irreducible k-points) on 4 vCPUs (AMD EPYC), summing to 5.0 min.", "Together these used 4.5 vCPU-hours."]}}